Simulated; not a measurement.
{"formula": "RbTlMgF6", "space_group": "Imma", "property": "effective masses", "method": {"name": "r²SCAN without spin–orbit coupling or phonons, as the bare bands' conductivity masses, averaged over each edge's carriers at 300 K", "program": "The DFT code and BoltzTraP2 26.3.1", "known_error": "We have no test on bands as narrow as its holes', whose masses depend strongly on the functional, and whose real carriers often hop as small polarons, while in our tests the electrons' masses of 12 semiconductors were 8% off HSE06's."}, "notes": ["A carrier's mass is the harmonic mean over directions.", "The distance to the next band is the least at one k-point, among the states within 0.1 eV of the edge.", "Values are capped at 50 mₑ. A heavier mass is only rough, and the interpolation's noise can make it far too light.", "Coordinates of k are in the reciprocal axes of the conventional cell.", "The remaining notes are on the crystal's structure and ground state.", "The gap of a halide in r²SCAN is typically 25 to 35% too narrow, by our tests."], "values": {"electron_mass_mₑ": 0.92, "electron_masses_by_direction_mₑ": {"along b": 0.74, "along a": 1.0, "along c": 1.1}, "electron_density_of_states_mass_mₑ": 0.89, "effective_density_of_conduction_states_at_300_K_per_cm3": 2.1e+19, "conduction_bottom_at": "Γ", "distance_to_the_next_conduction_band_eV": 1.53, "hole_mass_mₑ": 4.2, "hole_masses_by_direction_mₑ": {"along a": 1.7, "along b": 8.0, "along c": "over 50"}, "hole_density_of_states_mass_mₑ": 7.8, "effective_density_of_valence_states_at_300_K_per_cm3": 5.4e+20, "valence_top_at": "near k = (0.51, 0, 0)", "distance_to_the_next_valence_band_eV": 0.0}, "structure": {"cell": {"a": 7.441, "b": 7.877, "c": 10.57}, "sites": [["Rb", "4e", 0, 0.25, 0.5606], ["Tl", "4a", 0, 0, 0], ["Mg", "4c", 0.25, 0.25, 0.25], ["F", "4e", 0, 0.25, 0.284], ["F", "4e", 0, 0.25, 0.9031], ["F", "16j", 0.2249, 0.0716, 0.1161]], "relaxed_in": "r²SCAN", "starting_structure": "a calculated one from the Alexandria database"}, "ground_state": {"method": "r²SCAN", "program": "dft", "energy_above_hull_meV_per_atom": 28, "magnetic_order": "none"}, "notes_on_the_results": {"notes": ["Holes, whose edge lies at a point near k = (0.51, 0, 0): 1.73 mₑ along a, 8.02 along b and 68 along c, with a harmonic mean of 4.19. Their density-of-states mass, with all bands and valleys, is 7.78 mₑ. At the edge's own wavevector, the next band lies 0.17 eV lower. Among the states within 0.1 eV of the edge, that vertical distance falls to zero."]}, "run_times": {"this_property": ["r²SCAN single point with band energies, 5 runs (18 atoms, 3×3×3 k-mesh): from 8 s (bands at 38 k-points) to 30 s (bands at 320 k-points) on 16 vCPUs (Intel Xeon), summing to 1.7 min.", "r²SCAN single point with band energies (18 atoms, 3×3×3 k-mesh, bands at 1 k-point): 9 s on 4 vCPUs (Intel Xeon).", "BoltzTraP2, band interpolation and Boltzmann transport (18 atoms, 7 bands, 493 irreducible k-points): 4 s on 4 vCPUs (AMD EPYC).", "Together these used 28 vCPU-minutes."]}}